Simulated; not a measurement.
{"formula": "FeCrF6", "space_group": "R-3", "property": "lattice thermal conductivity", "of": {"temperature_K": 600}, "method": {"name": "the phonons' Boltzmann equation with three-phonon, four-phonon and isotope scattering but none by spins, and wave-like tunnelling between branches, on forces from r²SCAN+U", "program": "The DFT code, phono3py 4.13 and FourPhonon 1.3, with our own scripts for the force constants", "known_error": "In our test of r²SCAN near 300 K on 7 crystals with such strongly damped phonons, it was typically a factor of 1.4 from the measured value, and mostly too low. None of those was a metal or a magnet, or held hydrogen."}, "notes": ["The crystal is taken as perfectly ordered, and any mixing of its elements on one kind of site, as in a solid solution, would usually lower the conductivity, and greatly if their masses differ widely.", "The conductivity is a mean over directions, for the perfect lattice as it is at 0 K, whether or not that survives to this temperature.", "The force constants were fitted to the forces in 170 randomly displaced supercells, with Born charges found by perturbation theory with PBEsol+U, on the crystal as relaxed in that, with a U of 2.8 eV on Cr and 3.5 eV on Fe.", "The forces are those of the ferrimagnetic state that was calculated, at 0 K. Heat that the spins carry is left out, and so is their scattering of phonons. That scattering would lower the lattice's part, above all where the spins are disordered. In our test at 300 K, MnF₂, MnO and MnTe, and NiO and Fe₂O₃ with a U, came out at 0.7 to 1.4 times their measured conductivities, but Cr₂O₃ at 3.4 times.", "The strongest bonds set the cubic forces' share, which says little of a loosely held atom.", "The carriers' medians are weighted by the heat that each mode carries, and that of the free path needn't be the product of the other two. These medians follow whichever modes still carry the heat, so more scattering can raise them.", "Branches are counted from the lowest at each wavevector.", "The phonons' mesh has 1,089 wavevectors, and a listed mode's share of the heat is that of all its equivalent wavevectors together. The modes nearest Γ also stand for the longer waves that the mesh misses, so their shares, and those of the lowest frequencies, depend on the mesh. The four-phonon rates are sampled at random, so the lifetime and share of a mode that is scattered mostly that way can be far off.", "Tunnelling between branches is in the conductivity, and is left out of the shares of the heat and of the medians.", "The heat capacity and the diffusivity too are the vibrations' alone.", "Wavevectors q are in the reciprocal axes of the conventional cell.", "The remaining notes are on the crystal's structure and ground state.", "In our tests on five chlorides and bromides, the gap in r²SCAN with a U was up to 1.5 eV too narrow. We have tested no fluoride, whose gap may be several eV too narrow.", "r²SCAN+U can choose the wrong magnetic order, or give one to a crystal that really has none."], "caution": "Some of these results are doubtful; see the notes after them.", "structure": {"cell": {"a": 5, "c": 13.369}, "sites": [["Fe", "3a", 0, 0, 0], ["Cr", "3b", 0, 0, 0.5], ["F", "18f", 0.0035, 0.3796, 0.2494]], "relaxed_in": "r²SCAN+U (U = 2.5 eV on Fe and 1 eV on Cr)", "starting_structure": "a calculated one from the Alexandria database"}, "values": {"conductivity_W_per_m_K": 4.9, "conductivity_by_axis_W_per_m_K": {"a": 4.2, "b": 4.2, "c": 6.2}, "isotopically_pure_conductivity_W_per_m_K": 4.9, "conductivity_in_100_nm_grains_W_per_m_K": 4.2, "conductivity_by_axis_within_one_100_nm_grain_W_per_m_K": {"a": 3.7, "b": 3.7, "c": 5.2}, "frequency_below_which_heat_is_carried_in_100_nm_grains_cm-1": {"50%": 91, "90%": 326}, "percent_of_heat_by_the_lowest_three_branches_in_100_nm_grains": 74, "lattice_thermal_diffusivity_mm2_per_s": 1.5, "isochoric_heat_capacity_MJ_per_m3_K": 3.24, "heat_carriers": {"median_free_path_nm": 10, "median_speed_km_per_s": 3.4, "median_lifetime_ps": 2.6, "percent_of_heat_capacity_that_carries_half_the_heat": 2.1}, "frequency_below_which_heat_is_carried_cm-1": {"50%": 82, "90%": 310}, "percent_of_heat_by_frequency_cm-1": {"0 to 50": 26, "50 to 100": 37, "100 to 150": 15, "150 to 200": 6, "200 to 250": 3, "250 to 300": 2, "300 to 350": 4, "350 to 400": 4, "over 400": 3}, "percent_of_heat_by_branch": {"1": 34, "2": 29, "3": 14, "4": 1, "5": 1, "6": 2, "7 to 24": 18}, "modes_that_carry_the_most_heat": [{"branch": 2, "at": "q = (1/11, 0, 0)", "equivalent_wavevectors": 6, "frequency_cm-1": 25, "speed_km_per_s": 4.2, "lifetime_ps": 23, "percent_of_heat": 3.6}, {"branch": 1, "at": "q = (1/11, 0, 0)", "equivalent_wavevectors": 6, "frequency_cm-1": 22, "speed_km_per_s": 4.3, "lifetime_ps": 22, "percent_of_heat": 3.5}, {"branch": 2, "at": "q = (0, 1/11, 1/3)", "equivalent_wavevectors": 6, "frequency_cm-1": 34, "speed_km_per_s": 4.0, "lifetime_ps": 20, "percent_of_heat": 3.0}, {"branch": 3, "at": "q = (1/11, 0, 0)", "equivalent_wavevectors": 6, "frequency_cm-1": 36, "speed_km_per_s": 5.9, "lifetime_ps": 8.4, "percent_of_heat": 2.6}, {"branch": 3, "at": "q = (0, 0, 1/3)", "equivalent_wavevectors": 2, "frequency_cm-1": 46, "speed_km_per_s": 5.4, "lifetime_ps": 11, "percent_of_heat": 1.3}, {"branch": 1, "at": "q = (0, 1/11, 1/3)", "equivalent_wavevectors": 6, "frequency_cm-1": 29, "speed_km_per_s": 3.0, "lifetime_ps": 16, "percent_of_heat": 1.3}, {"branch": 1, "at": "q = (1/11, 0, 1/3)", "equivalent_wavevectors": 6, "frequency_cm-1": 27, "speed_km_per_s": 2.5, "lifetime_ps": 22, "percent_of_heat": 1.2}, {"branch": 3, "at": "q = (1/11, 0, 1/3)", "equivalent_wavevectors": 6, "frequency_cm-1": 57, "speed_km_per_s": 5.1, "lifetime_ps": 4.7, "percent_of_heat": 1.1}], "heat_capacity_weighted_anharmonic_linewidth_percent_of_frequency": 4.4, "cubic_forces_at_classical_thermal_displacements_percent_of_harmonic": 26, "four_phonon_percent_of_heat_carrying_phonons_scattering": 16, "tunnelling_percent_of_conductivity": 12}, "ground_state": {"method": "r²SCAN+U", "program": "dft", "energy_above_hull_meV_per_atom": 3, "magnetic_order": "ferrimagnetic"}, "notes_on_the_results": {"notes": ["The conductivity would be 18% higher without four-phonon scattering, and 1% lower in the relaxation-time approximation.", "Our own correction for the longest sound waves, which phono3py's mesh samples poorly, gives 8% of the conductivity.", "The grains' walls are taken to scatter every phonon. The conductivity in grains includes 0.59 W/(m K) of tunnelling, which was calculated again with the walls' scattering added to the modes' widths. The values by axis within one grain include tunnelling.", "Tunnelling isn't calculated again for the mean values without four-phonon scattering and with one isotope of each element, but is held at 0.59 W/(m K).", "By the fitted force constants, the lowest optical mode at Γ is 138 cm⁻¹, with 100% of its kinetic energy on F; and the lowest mode of the waves that double the cell, at q = (0, 1/2, 1), is 85 cm⁻¹, with 44% of its kinetic energy on F, 29% on Fe and 27% on Cr. A mode can be low because its atoms are heavy, so these shares needn't show which atom is held most loosely.", "At 600 K its phonons are strongly damped. Heat then also shifts their frequencies, which is left out, and can change the value by a third or more.", "A separate calculation of its harmonic spectrum, by frozen waves, found no imaginary mode at its own wavevectors."]}, "run_times": {"this_property": ["Drawing of randomly displaced supercells: 1 s on 4 vCPUs (AMD EPYC).", "r²SCAN+U single point, 114 runs (spin-polarised): from 8 s (40 atoms, 2×2×2 k-mesh) to 25 s (40 atoms, 16 k-points) on 16 vCPUs, summing to 28 min.", "r²SCAN+U single point, 60 runs (spin-polarised): from 18 s (24 atoms, 9 k-points) to 41 s (40 atoms, 6 k-points) on 4 vCPUs (AMD EPYC), summing to 26 min.", "PBEsol+U single point, 2 runs (8 atoms, spin-polarised): 7 s (98 k-points) and 14 s (432 k-points) on 4 vCPUs (AMD EPYC).", "PBEsol+U relaxation (8 atoms, 98 k-points, spin-polarised, 6 steps): 14 s on 4 vCPUs (AMD EPYC).", "PBEsol+U single point with band energies, 2 runs (8 atoms, 432 k-points, spin-polarised): 15 s (bands at 37 k-points) and 20 s (bands at 92 k-points) on 4 vCPUs (AMD EPYC).", "PBEsol+U DFPT permittivity and Born charges with their ground state (8 atoms, 162 k-points, further k-points of its own for the field's response, spin-polarised): 9 s on 16 vCPUs (AMD EPYC).", "phono3py and FourPhonon, phonon Boltzmann transport with three-phonon scattering and randomly sampled four-phonon processes, after a fit of force constants to given forces (8 atoms, 1,089 three-phonon q-points): 4.0 min on 16 vCPUs (AMD EPYC).", "Together these used 10 vCPU-hours."]}}